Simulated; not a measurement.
{"formula": "Ca3PtGa3Sn2", "space_group": "P-62m", "property": "plasma frequency and Fermi velocity", "method": {"name": "r²SCAN", "program": "The DFT code and BoltzTraP2 26.3.1", "known_error": "In our tests on 28 metals, its plasma frequencies missed the measured ones by 13% in the median and were mostly too high, most of all in the magnets Fe and FeSn, at 1.7 and 2.6 times the measured."}, "notes": ["BoltzTraP2 interpolated the bands from 96 irreducible k-points. The sums over the Fermi surface are at 300 K, without spin–orbit coupling. The plasma frequency is Drude's, unscreened. All electrons are taken to have one mean free path λ, which isn't calculated. Correlations that make electrons heavier are left out."], "values": {"plasma_frequency_eV": 3.43, "rms_fermi_velocity_1e5_m_per_s": 6.45, "resistivity_times_mean_free_path_1e-16_ohm_m2": 28.2, "lowest_plasma_frequency_eV": 3.06, "highest_plasma_frequency_eV": 3.6, "resistivity_times_mean_free_path_along_best_axis_1e-16_ohm_m2": 26.5, "resistivity_times_mean_free_path_along_worst_axis_1e-16_ohm_m2": 32.4}, "structure": {"cell": {"a": 7.246, "c": 4.451}, "sites": [["Ca", "3f", 0.4053, 0, 0], ["Pt", "1a", 0, 0, 0], ["Ga", "3g", 0.7777, 0, 0.5], ["Sn", "2d", "1/3", "2/3", 0.5]], "relaxed_in": "r²SCAN", "starting_structure": "a calculated one from the Alexandria database"}, "ground_state": {"method": "r²SCAN", "program": "dft", "energy_above_hull_meV_per_atom": 61, "magnetic_order": "none"}, "notes_on_the_results": {"notes": ["The plasma frequency is 3.60 eV in the ab plane and 3.06 along c, with a root mean square of 3.43. On their own k-mesh, these sums have 0.24 states per eV and atom at the Fermi level.", "The resistivity times λ is 26.5 × 10⁻¹⁶ Ω m² in the ab plane and 32.4 along c, with a harmonic mean of 28.2."]}, "run_times": {"this_property": ["r²SCAN single point with band energies, 2 runs (9 atoms, 324 k-points): 26 s (bands at 48 k-points) and 32 s (bands at 96 k-points) on 4 vCPUs (AMD EPYC).", "r²SCAN single point with band energies (9 atoms, 324 k-points, bands at 320 k-points): 22 s on 16 vCPUs (AMD EPYC).", "BoltzTraP2, band interpolation and Boltzmann transport, 2 runs (9 atoms, 5 bands): 6 s (48 irreducible k-points) and 6 s (96 irreducible k-points) on 4 vCPUs (AMD EPYC).", "Together these used 11 vCPU-minutes."]}}